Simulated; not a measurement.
{"formula": "Na2ZnSn2S6", "space_group": "Fdd2", "property": "an insulator's quasiparticle gap, as photoemission measures it", "method": {"name": "G₀W₀, starting from the crystal as relaxed in r²SCAN+rVV10", "program": "dft", "settings": {"start": "HSE06"}, "as_run": ["G₀W₀ from HSE06, by the DFT code, on the structure that r²SCAN+rVV10 relaxed in the DFT code, with the screening's full dependence on frequency and without spin–orbit coupling or phonons."], "by_quantity": ["band gap, least direct gap: G₀W₀ from HSE06"], "in_general": "One step of many-body perturbation theory corrects a starting functional's band edges for screened exchange and correlation. Excitons, phonons and spin–orbit coupling, which usually lower absorption edges, are left out. Started from r²SCAN it averaged 0.1 eV above 24 simple solids' measured gaps, and started from HSE06 0.3, scattering by 0.2. From r²SCAN, shallow filled d levels left gaps too narrow, by 1.4 eV in CuCl and 0.5 in ZnO, probably partly because our basis is incomplete. The DFT code calculates the quasiparticle levels. Our own scripts extrapolate them in plane waves and k-points, interpolate the corrections onto the crystal's denser bands, and for heavy atoms may estimate spin–orbit coupling from its effect in r²SCAN."}, "notes": ["G₀W₀ from HSE06, by the DFT code, on the structure that r²SCAN+rVV10 relaxed in the DFT code, with the screening's full dependence on frequency and without spin–orbit coupling or phonons."], "caution": "Some of these results are doubtful; see the notes after them.", "structure": {"cell": {"a": 13.008, "b": 23.448, "c": 7.241}, "sites": [["Na", "16b", 0.0785, 0.2005, 0], ["Zn", "8a", 0, 0, 0.2376], ["Sn", "16b", 0.1225, 0.1111, 0.5143], ["S", "16b", 0.0372, 0.4208, 0.5545], ["S", "16b", 0.0547, 0.3629, 0.0762], ["S", "16b", 0.1044, 0.2648, 0.6724]], "relaxed_in": "r²SCAN+rVV10", "starting_structure": "a measured one from the Crystallography Open Database"}, "values": {"band_gap_by_G₀W₀_from_HSE06_in_eV": 3.65, "least_direct_gap_by_G₀W₀_from_HSE06_in_eV": 3.65, "excess_of_the_least_direct_gap_over_the_band_gap_by_G₀W₀_from_HSE06_in_eV": 0}, "notes_on_the_results": {"notes": ["Band gap by G₀W₀: 3.65 eV, direct, at Γ. Other k-points, in another valley or along a flat band, lie so near an edge in energy that whether the gap is direct is too close to tell. Taken at face value, the valence band is 0.03 eV lower at the zone-boundary point k = (0, 1, 0) than at Γ. Here k is in the reciprocal axes of the conventional cell.", "In HSE06, G₀W₀'s two edge states lie 2.83 eV apart. With bare exact exchange in place of HSE06's exchange and correlation they would lie 9.0 eV apart, so screening takes back 5.3 eV. The quasiparticles' weights Z are 0.78 at the top and 0.81 at the bottom.", "Convergence: 12 k-points, with the screening and the empty bands cut off at 100 eV, give an unconverged 3.62 eV. Extrapolating the mesh, from 5 and 12 points, changes that by −0.01 eV. Extrapolating the basis, by runs with harder PAW files and cutoffs of up to 260 eV on a coarser mesh, from r²SCAN, and by a remainder that is fitted to higher cutoffs in small cells, changes it by +0.04 eV. The numerical error is about ±0.05 eV, mostly from the basis.", "Spin–orbit coupling changes r²SCAN's gap by under 0.02 eV."], "on_the_method": {"caveats": ["The numerical error is about ±0.05 eV, mostly from the basis."], "uncertainty_of_the_calculation": {"band gap": "0.05 eV"}}}, "run_times": {"this_calculation": ["G₀W₀@HSE06 quasiparticle energies with their ground state, 2 runs (22 atoms, 1,348 bands, 100 eV screening cutoff): 64 s (5 k-points) and 2.3 min (12 k-points) on 16 vCPUs (AMD EPYC).", "G₀W₀@r²SCAN quasiparticle energies with their ground state, 2 runs (22 atoms, 1 k-point): 15 s (1,348 bands, 100 eV screening cutoff) and 29 s (1,467 bands, 105 eV screening cutoff) on 4 vCPUs (AMD EPYC).", "G₀W₀@r²SCAN quasiparticle energies with their ground state (22 atoms, 1 k-point, 2,775 bands, 165 eV screening cutoff): 25 s on 16 vCPUs (AMD EPYC).", "G₀W₀@r²SCAN quasiparticle energies with their ground state (22 atoms, 1 k-point, 5,374 bands, 260 eV screening cutoff): 80 s on 60 vCPUs (AMD EPYC).", "r²SCAN+rVV10 single point with band energies (22 atoms, 20 k-points, bands at 5 k-points): 15 s on 4 vCPUs (AMD EPYC).", "r²SCAN single point (22 atoms, 20 k-points): 13 s on 4 vCPUs (AMD EPYC).", "r²SCAN single point (22 atoms, 75 k-points): 10 s on 16 vCPUs (AMD EPYC).", "r²SCAN single point with band energies (22 atoms, 20 k-points, bands at 27 k-points): 9 s on 16 vCPUs (AMD EPYC).", "r²SCAN single point with band energies, 3 runs (22 atoms, 20 k-points): from 12 s (bands at 1 k-point) to 18 s (bands at 8 k-points) on 4 vCPUs (AMD EPYC), summing to 46 s.", "r²SCAN+SOC single point with band energies (22 atoms, 20 k-points, with a search for the band edges over many further k-points): 54 s on 16 vCPUs (AMD EPYC).", "Together these used 2.8 vCPU-hours."]}}